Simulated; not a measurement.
{"formula": "Mn2N", "space_group": "C2/m", "property": "band gap", "method": {"name": "HSE06, without phonons or spin–orbit coupling", "program": "dft", "known_error": "In our tests HSE06 left no gap in two magnets that are measured to have one of about 1 eV or more."}, "notes": ["The calculation keeps the crystal's symmetry, so it could miss a gap that needs orbitals or charges to order, or atoms to pair.", "The remaining notes are on the crystal's structure and ground state.", "r²SCAN can give a metal moments that are too large, or that the real one lacks, and can choose the wrong order.", "r²SCAN's large moments on Mn made several metals' volumes over 5% too large in our tests."], "structure": {"cell": {"a": 4.834, "b": 3.03, "c": 4.527, "beta": 92.1}, "sites": [["Mn", "4i", 0.3201, 0, 0.743], ["N", "2a", 0, 0, 0]], "relaxed_in": "r²SCAN", "starting_structure": "a calculated one from the Materials Project"}, "values": {"band_gap_eV": 0.0}, "ground_state": {"method": "r²SCAN", "program": "dft", "energy_above_hull_meV_per_atom": 4, "band_gap_eV": 0.0, "magnetic_order": "antiferromagnetic"}, "notes_on_the_results": {"notes": ["The bands touch, cross or nearly do, so any gap is under 0.05 eV.", "The band edges aren't followed once the gap has closed, so how far the bands overlap or have crossed is unknown.", "The remaining notes are on the crystal's structure and ground state.", "The crystal's relaxation began in space group P-3m1 with 3 atoms in the primitive cell, and didn't keep that symmetry."]}, "run_times": {"this_property": ["HSE06 single point with band energies, 2 runs (6 atoms, 225 k-points, bands at 8 k-points, spin-polarised): 23 to 24 s each on 16 vCPUs (AMD EPYC).", "PBEsol+U single point, 2 runs (6 atoms, 45 k-points, spin-polarised): 4 s each on 4 vCPUs (AMD EPYC).", "PBEsol+U search for the lowest filling of the orbitals (6 atoms, 45 k-points, spin-polarised, light settings): 5 s on 4 vCPUs (AMD EPYC).", "Together these used 13 vCPU-minutes."]}}